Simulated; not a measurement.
{"formula": "Hf3Ti2Zn3", "space_group": "Immm", "property": "Bader charges", "method": {"name": "r²SCAN, with Bader's analysis of the density", "program": "our DFT code", "known_error": "In our tests on over 100 crystals, our DFT code's and VASP's mean charges of an element differed by 0.01 e in the median, and by about 0.3 e at most, in perchlorates, where our DFT code's match a calculation with all the electrons."}, "notes": ["Sites are numbered by element in the order of the structure's list, and are given only where an element's atoms differ by 0.05 e or more.", "A Bader charge is not an oxidation state: in a salt it's usually smaller, and in an alloy it also counts how the atoms share the space.", "Our own script averages the atoms' charges, and gives any maximum of the density on a bond between two like atoms of a non-metal or metalloid to those atoms.", "Electrons between the atoms, as in an electride, count as an atom's unless the density has a maximum there.", "The values leave out spin–orbit coupling.", "The remaining notes are on the crystal's structure and ground state.", "r²SCAN can give a metal moments that are too large, or that the real one lacks, and can choose the wrong order."], "caution": "The crystal's structure or ground state is in some doubt; see the notes after the results.", "values": {"mean_charges_e": {"Hf": 0.75, "Ti": 0.64, "Zn": -1.18}, "charges_of_unlike_sites_e": {"Hf1": 1.07, "Hf2": 0.59, "Zn1": -1.14, "Zn2": -1.21}, "mean_basin_volumes_Å3": {"Hf": 18.3, "Ti": 14.3, "Zn": 19.5}}, "structure": {"cell": {"a": 3.287, "b": 4.586, "c": 18.828}, "sites": [["Hf", "2a", 0, 0, 0], ["Hf", "4j", 0.5, 0, 0.3747], ["Ti", "4i", 0, 0, 0.2427], ["Zn", "2c", 0.5, 0.5, 0], ["Zn", "4j", 0.5, 0, 0.1266]], "relaxed_in": "r²SCAN", "starting_structure": "a calculated one from the Alexandria database"}, "ground_state": {"method": "r²SCAN", "program": "our DFT code", "energy_above_hull_meV_per_atom": 42, "magnetic_order": "ferromagnetic", "kind_of_order_is_decided_in_this_method": false}, "notes_on_the_results": {"notes": ["The remaining notes are on the crystal's structure and ground state.", "The magnetic order is undecided, since the lowest states are too close to rank with confidence."]}, "run_times": {"this_property": ["Our DFT code, r²SCAN single point with Bader charges (8 atoms, 960 k-points, spin-polarised): 77 s on 16 vCPUs (AMD EPYC)."]}}